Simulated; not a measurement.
{"formula": "La6Mg23", "space_group": "Fm-3m", "property": "plasma frequency and Fermi velocity", "method": {"name": "r²SCAN", "program": "The DFT code and BoltzTraP2 26.3.1", "known_error": "In our tests on 28 metals, its plasma frequencies missed the measured ones by 13% in the median and were mostly too high, most of all in the magnets Fe and FeSn, at 1.7 and 2.6 times the measured."}, "notes": ["BoltzTraP2 interpolated the bands from 1330 irreducible k-points. The sums over the Fermi surface are at 300 K, without spin–orbit coupling. The plasma frequency is Drude's, unscreened. All electrons are taken to have one mean free path λ, which isn't calculated. Correlations that make electrons heavier are left out."], "structure": {"cell": {"a": 14.581}, "sites": [["La", "24e", 0.296, 0, 0], ["Mg", "4a", 0, 0, 0], ["Mg", "24d", 0, 0.25, 0.25], ["Mg", "32f", 0.1217, 0.1217, 0.1217], ["Mg", "32f", 0.3273, 0.3273, 0.3273]], "relaxed_in": "r²SCAN", "starting_structure": "a calculated one from the Alexandria database"}, "values": {"plasma_frequency_eV": 2.02, "rms_fermi_velocity_1e5_m_per_s": 2.29, "resistivity_times_mean_free_path_1e-16_ohm_m2": 30.8}, "ground_state": {"method": "r²SCAN", "program": "dft", "energy_above_hull_meV_per_atom": 22, "magnetic_order": "none"}, "notes_on_the_results": {"notes": ["On their own k-mesh, these sums have 0.80 states per eV and atom at the Fermi level."]}, "run_times": {"this_property": ["r²SCAN single point with band energies, 14 runs (29 atoms, 4×4×4 k-mesh): from 7 s (bands at 10 k-points) to 6.3 min (bands at 665 k-points) on 16 vCPUs, summing to 31 min.", "BoltzTraP2, band interpolation and Boltzmann transport, 7 runs (29 atoms, 14 bands): from 2 s (10 irreducible k-points) to 37 s (1,330 irreducible k-points) on 4 vCPUs (Intel Xeon), summing to 64 s.", "Together these used 8.3 vCPU-hours."]}}